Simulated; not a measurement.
{"formula": "CoIr2Pd", "space_group": "R-3m", "property": "magnetic ground state among collinear orders", "method": {"name": "r²SCAN", "program": "dft", "known_error": "On metals of V to Ni other than oxides and halides in our tests, it told rightly whether a magnet has a net moment or is an antiferromagnet in 82 of 96, made strong magnets' net moments 14% too large on average, and gave moments to 13 of 22 that have no magnetic order. Its competing phases and elements may have used any of our builds. Put on one zero, their energies agreed within 0.13 meV per atom in nine of ten, but about one magnetic run in fifty ended in another state."}, "notes": ["The moments are spins alone, and a site's is that within a sphere whose radius is about 0.4 of its atom's shortest bond.", "The values with spin–orbit coupling rest on a further run, with no atom moved and the spins started along c. All the others leave it out.", "r²SCAN puts the magnetic metals Cr, Fe and Co too low in energy beside many of their compounds, so one that has been made can seem unstable, most of all where that element is among its competing phases.", "Plain r²SCAN's moments in the antiferromagnetic metals that we tested were about right where the measured ones are large, but 1 to 2 μB too high where those are about 2 μB or less. Plain r²SCAN also gives moments, small or large, to many metals that have no magnetic order."], "caution": "Some of these results are doubtful; see the notes after them.", "structure": {"cell": {"a": 2.693, "c": 26.155}, "sites": [["Co", "3a", 0, 0, 0], ["Ir", "6c", 0, 0, 0.2551], ["Pd", "3b", 0, 0, 0.5]], "relaxed_in": "r²SCAN", "starting_structure": "a calculated one from the Alexandria database"}, "values": {"magnetic_order": "antiferromagnetic", "kind_of_order_is_decided_in_this_method": true, "net_moment_μB_per_formula_unit": 0.0, "site_moments_μB": {"Co": [2.12, -2.12], "Ir": [0.41, -0.41]}, "with_spin_orbit": {"sizes_of_spin_moments_μB": {"Co": 2.08, "Ir": 0.36}}, "without_it_on_the_same_k_points": {"sizes_of_spin_moments_μB": {"Co": 2.12, "Ir": 0.43}}, "list_of_orders": [{"order": "the ground state's order (spins opposed in none of the Co–Co pairs at 2.69 Å and all at 8.86 Å)", "energy_meV_per_magnetic_atom": -9.3}, {"order": "spins opposed in none of the Co–Co pairs at 2.69 Å and half at 8.86 Å", "energy_meV_per_magnetic_atom": -3.7}, {"order": "parallel spins", "energy_meV_per_magnetic_atom": 0}, {"order": "spins opposed in 1/3 of the Co–Co pairs at 2.69 Å and 5/6 at 8.86 Å", "energy_meV_per_magnetic_atom": 82}]}, "ground_state": {"method": "r²SCAN", "program": "dft", "energy_above_hull_meV_per_atom": 71}, "notes_on_the_results": {"notes": ["By their coarse meshes of k-points, the list's energies can be several meV off.", "Spins are parallel out to 8.08 Å, and opposed in all of the Co–Co pairs at 8.86 Å and in all at 9.26 Å. The spins form alternating (001) layers, 8.7 Å apart.", "This is the lowest state found from nine collinear starts. The list's distances and energies, per Co, are from rougher runs with fewer k-points, on the structure relaxed from parallel spins. With the two compared states relaxed and with the full k-points, this state lies 14.5 meV per Co below parallel spins. The list leaves out further states, from +138 up."]}}